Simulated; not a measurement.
{"film": "amorphous In₂O₃", "defect": "one added H", "method": "Plane-wave PAW DFT in VASP 6.6.1, with the potentials In_d, Ga_d_GW, Zn, O and H, at 450 eV, in a periodic amorphous cell of about 72 metal atoms, made self-consistent at the one k-point (¼, ¼, ¼). Each run begins with a rough one in PBEsol, which in a charged cell gives a BRMIX warning, as it starts from neutral atoms. Every run is a single point at a structure that r²SCAN relaxed in our DFT code, in a cell that a learned potential had quenched. A defect's structure is a minimum from a search about one site. It needn't be the lowest there, nor its charge the stable one. The cell has one defect for about 100 O, and a uniform background cancels any charge. Its O are matched to the perfect film's by the least movement, which also names any vacant site, and a distance from the defect is from the nearest of that site and its H. r²SCAN and LAK are meta-GGAs, and HSE06 is a screened hybrid. A quadrupole coupling, as NMR sees it, is C_Q = eQV_zz/h, where V_zz is the largest principal value in size of the electric field gradient at the nucleus, with the atoms at rest and no spin. η is that tensor's asymmetry, from 0 to 1, and near 1 the sign of C_Q means little. Q is 2.85783 for ²H, −25.58 for ¹⁷O, 772 for ¹¹⁵In, 107 for ⁷¹Ga and 122 for ⁶⁷Zn, in mb (Pyykkö, Mol. Phys. 116, 1328, 2018), the last good to 8%. The cores are frozen, so their polarisation is left out. The atoms described are any H, any hydroxyl's O, the nearest metal to any H on metal and, where electrons are trapped, the nearby metal or pair of metals whose spheres gain most s electrons in r²SCAN. Beside an H, those must also match the metals that hold the electrons in our DFT code. If that leaves no O or no metal, the most changed one is added, which is that within 4 Å whose 1s level the defect moves most, up or down. In, Ga and Zn count as bonded to O within 2.65, 2.35 and 2.5 Å, and to H within 2.45, 2.2 and 2.25, and H to O within 1.3.", "film's_making": "The film is modelled by 7 cubic, periodic and stoichiometric cells of 180 atoms, with no surface and no hydrogen of their own. A learned potential cooled each from a melt, at 30 K/ps from 1,900 to 700 K, at no pressure. Most compositions were cooled more slowly, but those like this one then tend to crystallise. 5 more of this film's cells were dropped for beginning to crystallise. r²SCAN relaxed the cells to zero pressure, though a cube keeps a shear stress of about 1 GPa, and aged them: it put a vacancy (neutral, and +2) or a proton at each O, or a hydride beside each metal atom, relaxed, undid that and relaxed again, and kept any form that was over 0.04 eV lower with no O–O or metal–metal bond. A wider search can still find lower ones. A sputtered or ALD film isn't made so, and its structure may differ.", "known_errors": "Against PySCF's r²SCAN with all electrons in 11 small molecules, the gradients at In, Ga and Zn were on average 10 to 12% too small with the usual potentials, and 2 to 4% with semicore ones, which free the next s and p shells. With either they were about 4% too small at O, and 3% too large at H. In four cells of amorphous InGaZnO₄, semicore potentials raised In's by 10%, Ga's by 9% and Zn's by 4%. No value here is corrected for that. In five defects' cells with the usual potentials, a cutoff of 600 eV or four k-points moved an element's in r²SCAN by under 1% on average. No larger cell was tried, and no second code has repeated a film.", "lab_check": "Against seven measured couplings of Zn, Ga and O in crystalline oxides and hydroxides, r²SCAN's median miss was 20%, which misses our bar of 15%, LAK's 20% and HSE06's 18%. r²SCAN's were 20 to 26% too small at three Ga, 43% at the one Zn, and up to 17% too large at three O. With semicore potentials, which we tried afterwards, its median miss was 18%. We found none at In or H, or in a film.", "series": "Quadrupole couplings: added H atoms in amorphous In₂O₃", "cell": {"name": "cell 4, site 116", "atoms_with_no_defect": "In72 O108", "side_Å": 13.44, "film's_density_g/cm³": 6.77}, "charge": "−1", "hydrogen_is": "a hydroxyl", "atoms_within_4_Å_of_the_defect_or_described_below,_by_their_numbers_in_this_cell,_xyz_in_Å": "H 180: 0.00 0.00 0.00; O 130: -0.45 0.44 0.73; O 131: 2.09 -0.49 0.53; O 116: 0.33 1.56 -1.72; In 54: -1.56 1.84 -0.58; In 52: 1.26 0.81 1.98; O 109: 0.74 -1.46 -1.88; O 102: -2.22 -0.22 -1.19; In 68: 1.11 -2.37 -0.03; O 94: -0.93 -2.38 0.67; In 22: -2.49 -0.90 0.88; In 51: 2.43 0.83 -1.17; In 19: -1.29 -1.62 -2.40; O 160: 1.72 2.63 0.91; O 117: -2.95 1.14 0.90; O 167: 0.28 0.31 3.65; O 126: -0.59 3.80 0.21; In 39: 0.07 1.13 -3.77; In 49: 1.01 3.66 -1.18; In 45: -4.13 3.24 -0.78", "about_this_form": ["In r²SCAN this form's highest filled level lies over the conduction edge or within 0.3 eV of it, so in a larger cell the band may take its electrons.", "Its H is bonded as at charge +1, and metals nearby trap the two further electrons. Except in Ga-rich films with no In, such forms nearly always lie over their site's form at +1 in HSE06, even with the Fermi level at the conduction edge.", "The film doesn't go back once this defect is undone, so its changes include a lasting rearrangement."], "nuclei": [{"nucleus": "²H of atom 180", "is": "a hydroxyl's H", "neighbours_(and_how_many_O_each_metal_has)": "nearest O at 0.967 and 2.22 Å; its O has In at 2.15 Å (5 O), In at 2.22 Å (5 O), In at 2.44 Å (6 O)", "C_Q_MHz": {"r²SCAN": 0.291, "LAK": 0.291, "HSE06": 0.294}, "η": {"r²SCAN": 0.02, "LAK": 0.02, "HSE06": 0.02}}, {"nucleus": "¹⁷O of atom 130", "is": "a hydroxyl's O", "neighbours_(and_how_many_O_each_metal_has)": "In at 2.15 Å (5 O), In at 2.22 Å (5 O), In at 2.44 Å (6 O); H at 0.967 Å", "from_the_defect_Å": 0.97, "in_the_perfect_film": "In at 2.15 Å (6 O), In at 2.19 Å (5 O), In at 2.24 Å (6 O), In at 2.38 Å (5 O)", "moved_from_there_Å": 1.18, "in_the_perfect_film_in_r²SCAN": {"C_Q_MHz": -2.75, "η": 0.54}, "C_Q_MHz": {"r²SCAN": -6.39, "LAK": -6.8, "HSE06": -6.31}, "η": {"r²SCAN": 0.2, "LAK": 0.15, "HSE06": 0.24}}, {"nucleus": "¹¹⁵In of atom 54", "is": "a metal with a share of the trapped electrons", "neighbours": "O at 2.14, 2.22, 2.23, 2.25 and 2.32 Å; nearest metal In at 2.94 Å", "from_the_defect_Å": 2.48, "in_the_perfect_film": "O at 2.07, 2.15, 2.17, 2.26, 2.29 and 2.33 Å; nearest metal In at 3.15 Å", "moved_from_there_Å": 0.16, "s_electrons_gained_in_r²SCAN": 0.1, "in_the_perfect_film_in_r²SCAN": {"C_Q_MHz": -204, "η": 0.4}, "C_Q_MHz": {"r²SCAN": 190, "LAK": 196, "HSE06": 205}, "η": {"r²SCAN": 0.02, "LAK": 0.16, "HSE06": 0.09}}, {"nucleus": "¹¹⁵In of atom 45", "is": "a metal with a share of the trapped electrons", "neighbours": "O at 2.10, 2.17, 2.25, 2.28 and 2.37 Å; nearest metal In at 2.94 Å", "from_the_defect_Å": 5.31, "in_the_perfect_film": "O at 2.07, 2.10, 2.14, 2.17, 2.25 and 2.28 Å; nearest metal In at 3.15 Å", "moved_from_there_Å": 0.27, "s_electrons_gained_in_r²SCAN": 0.07, "in_the_perfect_film_in_r²SCAN": {"C_Q_MHz": -192, "η": 0.61}, "C_Q_MHz": {"r²SCAN": 217, "LAK": 223, "HSE06": 232}, "η": {"r²SCAN": 0.56, "LAK": 0.66, "HSE06": 0.6}}], "other_atoms_within_4_Å": {"columns": "the atom (and its neighbours), its distance from the defect in Å, C_Q in MHz in the perfect film in r²SCAN, the same here in r²SCAN, LAK and HSE06, and η here in r²SCAN", "rows": ["O 131 (In4) 2.22 1.49 1.15 -1.15 1.17 0.99", "O 116 (In4) 2.34 3.42 3.99 3.78 4.08 0.33", "In 52 (5 O) 2.48 -392 268 264 279 0.80", "O 109 (In3) 2.49 4.18 3.68 3.43 3.86 0.28", "O 102 (In4) 2.53 1.52 1.65 1.63 1.57 0.88", "In 68 (5 O) 2.62 114 -222 -219 -234 0.33", "O 94 (In4) 2.64 -3.59 -3.77 -3.61 -3.91 0.41", "In 22 (6 O, was 5 O) 2.79 -304 343 341 362 0.16", "In 51 (5 O) 2.82 -69 126 123 132 0.52", "In 19 (5 O) 3.17 186 155 152 160 0.61", "O 160 (In4) 3.28 -3.05 -2.22 -2.23 -2.25 0.57", "O 117 (In3) 3.28 4.26 4.03 3.65 4.08 0.26", "O 167 (In3) 3.67 5.25 4.83 4.39 5.13 0.45", "O 126 (In4) 3.85 -2.83 2.66 2.46 2.74 0.79", "In 39 (5 O) 3.94 -176 -138 -134 -146 0.57", "In 49 (6 O) 3.98 -268 -217 -217 -230 0.77"]}, "run_times": ["r²SCAN ground state, with core levels and field gradients, in VASP, 2 runs (180 to 181 atoms): 568 to 721 s each on 16 vCPUs (AMD EPYC, Intel Xeon).", "LAK ground state, with core levels and field gradients, in VASP (181 atoms): 1,096 s on 16 vCPUs (AMD EPYC).", "HSE06 ground state, with core levels and field gradients, in VASP (181 atoms): 3,102 s on 16 vCPUs (AMD EPYC)."]}